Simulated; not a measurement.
{"formula": "Ba2GaF8", "space_group": "P-1", "property": "Bader charges", "method": {"name": "r²SCAN, with Bader's analysis of the density", "program": "our DFT code", "known_error": "In our tests on over 100 crystals, our DFT code's and VASP's mean charges of an element differed by 0.01 e in the median, and by about 0.3 e at most, in perchlorates, where our DFT code's match a calculation with all the electrons."}, "notes": ["Sites are numbered by element in the order of the structure's list, and are given only where an element's atoms differ by 0.05 e or more.", "A Bader charge is not an oxidation state: in a salt it's usually smaller, and in an alloy it also counts how the atoms share the space.", "Our own script averages the atoms' charges, and gives any maximum of the density on a bond between two like atoms of a non-metal or metalloid to those atoms.", "Electrons between the atoms, as in an electride, count as an atom's unless the density has a maximum there.", "The remaining notes are on the crystal's structure and ground state.", "Without a U, r²SCAN can turn an insulating oxide or halide with moments into a metal.", "r²SCAN can give a metal moments that are too large, or that the real one lacks, and can choose the wrong order."], "values": {"mean_charges_e": {"Ba": 1.76, "Ga": 2.19, "F": -0.71}, "charges_of_unlike_sites_e": {"F1": -0.72, "F2": -0.74, "F3": -0.63, "F4": -0.77}, "mean_basin_volumes_Å3": {"Ba": 22.9, "Ga": 6.4, "F": 13.6}}, "structure": {"cell": {"a": 4.833, "b": 4.963, "c": 7.27, "alpha": 103.61, "beta": 105.49, "gamma": 94.97}, "sites": [["Ba", "2i", 0.294, 0.3308, 0.6906], ["Ga", "1a", 0, 0, 0], ["F", "2i", 0.0111, 0.7954, 0.7416], ["F", "2i", 0.1759, 0.7474, 0.1292], ["F", "2i", 0.3011, 0.7687, 0.5132], ["F", "2i", 0.3586, 0.2233, 0.0447]], "relaxed_in": "r²SCAN", "starting_structure": "a calculated one from the Alexandria database"}, "ground_state": {"method": "r²SCAN", "program": "our DFT code", "energy_above_hull_meV_per_atom": 68, "magnetic_order": "ferromagnetic"}, "notes_on_the_results": {"notes": ["The remaining notes are on the crystal's structure and ground state.", "The ground state's Fermi level lies about 0.2 eV below a gap of about 7.4 eV, with 1 hole between them for every 11 atoms."]}, "run_times": {"this_property": ["Our DFT code, r²SCAN single point with Bader charges (11 atoms, 672 k-points, spin-polarised): 70 s on 16 vCPUs (AMD EPYC)."]}}